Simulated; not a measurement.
{"formula": "Zr2RhGa", "space_group": "P2_1/m", "property": "Bader charges", "method": {"name": "r²SCAN, with Bader's analysis of the density", "program": "our DFT code", "known_error": "In our tests on over 100 crystals, our DFT code's and VASP's mean charges of an element differed by 0.01 e in the median, and by about 0.3 e at most, in perchlorates, where our DFT code's match a calculation with all the electrons."}, "notes": ["A Bader charge is not an oxidation state: in a salt it's usually smaller, and in an alloy it also counts how the atoms share the space.", "Our own script averages the atoms' charges, and gives any maximum of the density on a bond between two like atoms of a non-metal or metalloid to those atoms.", "Electrons between the atoms, as in an electride, count as an atom's unless the density has a maximum there."], "structure": {"cell": {"a": 5.544, "b": 4.181, "c": 7.018, "beta": 111.38}, "sites": [["Zr", "2e", 0.2003, 0.25, 0.4355], ["Zr", "2e", 0.2277, 0.25, 0.9158], ["Rh", "2e", 0.6524, 0.25, 0.2954], ["Ga", "2e", 0.6796, 0.25, 0.7894]], "relaxed_in": "r²SCAN", "starting_structure": "a calculated one from the Alexandria database"}, "values": {"mean_charges_e": {"Zr": 1.51, "Rh": -1.94, "Ga": -1.08}, "mean_basin_volumes_Å3": {"Zr": 15.1, "Rh": 24.4, "Ga": 21.1}}, "ground_state": {"method": "r²SCAN", "program": "our DFT code", "energy_above_hull_meV_per_atom": 66, "magnetic_order": "none"}, "run_times": {"this_property": ["Our DFT code, r²SCAN single point with Bader charges (8 atoms, 560 k-points): 13 s on 16 vCPUs (AMD EPYC)."]}}